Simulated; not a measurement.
{"formula": "TaW3Mo4", "space_group": "Pmmm", "property": "relaxed structure and formation energy", "method": {"name": "r²SCAN", "program": "dft", "known_error": "On alloys and other crystals with few anions or none in our tests, it missed measured formation enthalpies by 0.05 eV per atom and volumes by 1.5% on average. Its competing phases and elements may have used any of our builds. Put on one zero, their energies agreed within 0.13 meV per atom in nine of ten, but about one magnetic run in fifty ended in another state."}, "notes": ["A learned potential took the relaxation's first steps, and DFT finished it. No distortion of lower symmetry was looked for, except any that an order of spins or orbitals brings, so the crystal may be unstable against one.", "The values with spin–orbit coupling rest on a further run, with no atom moved. All the others leave it out.", "The hull is built from a list of measured and predicted phases of these elements, in the same method. Most of those were relaxed by a learned potential and then loosely by DFT, which in a few left the potential's cell as it was.", "In our tests the cohesive energies of 22 transition metals missed by 0.4 eV per atom on average, and a compound carries its elements' errors in proportion.", "The states at the Fermi level are averaged over about 0.1 eV.", "A label such as W1 counts that element's sites, in the structure's order.", "The formation energy is relative to bcc Ta, bcc W and bcc Mo.", "Our list of phases has no other structure of this formula, so none was compared."], "structure": {"cell": {"a": 3.176, "b": 4.485, "c": 8.976}, "sites": [["Ta", "1a", 0, 0, 0], ["W", "1c", 0, 0, 0.5], ["W", "2r", 0, 0.5, 0.2511], ["Mo", "1f", 0.5, 0.5, 0], ["Mo", "1h", 0.5, 0.5, 0.5], ["Mo", "2s", 0.5, 0, 0.2547]], "relaxed_in": "r²SCAN", "before_relaxation": {"source": "a calculated one from the Alexandria database", "space_group": "Pmmm", "cell": {"a": 3.184, "b": 4.512, "c": 9.025}, "sites": [["Ta", "1a", 0, 0, 0], ["W", "1c", 0, 0, 0.5], ["W", "2r", 0, 0.5, 0.2511], ["Mo", "1f", 0.5, 0.5, 0], ["Mo", "1h", 0.5, 0.5, 0.5], ["Mo", "2s", 0.5, 0, 0.2543]]}}, "values": {"formation_energy_eV_per_atom": -0.079, "energy_above_hull_meV_per_atom": 1, "cohesive_energy_eV_per_atom": 6.88, "band_gap_eV": 0.0, "states_at_fermi_level_per_eV_per_atom": 0.44, "unenhanced_sommerfeld_coefficient_mJ_per_K2_per_mol_of_atoms": 1.03, "density_g_per_cm3": 14.5, "volume_Å3_per_atom": 15.98, "magnetic_order": "none", "formation_energy_with_spin_orbit_eV_per_atom": -0.076, "band_gap_with_spin_orbit_eV": 0.0, "states_at_fermi_level_with_spin_orbit_per_eV_per_atom": 0.41, "dimensions_of_bonding": 3, "is_polar": false, "nearest_neighbours_Å": {"W–Mo": 2.71, "Ta–Mo": 2.75}, "neighbours": {"Ta": "8 Mo (4 at 2.75 and 4 at 2.78 Å), 2 Ta at 3.18 Å and 4 W at 3.18 Å", "W1": "8 Mo (4 at 2.71 and 4 at 2.75 Å) and 6 W (4 at 3.17 and 2 at 3.18 Å)", "W2": "8 Mo (2 at 2.74, 4 at 2.75 and 2 at 2.76 Å), 4 W (2 at 3.17 and 2 at 3.18 Å) and 2 Ta at 3.18 Å", "Mo1": "4 Ta at 2.75 Å, 4 W at 2.76 Å and 6 Mo (2 at 3.18 and 4 at 3.20 Å)", "Mo2": "8 W (4 at 2.74 and 4 at 2.75 Å) and 6 Mo (4 at 3.14 and 2 at 3.18 Å)", "Mo3": "6 W (2 at 2.71 and 4 at 2.75 Å), 2 Ta at 2.78 Å and 6 Mo (2 at 3.14, 2 at 3.18 and 2 at 3.20 Å)"}, "lowest_mixture_of_other_formulas": [{"formula": "TaW5Mo6", "space_group": "Immm", "share_of_atoms": 0.692, "formation_energy_eV_per_atom": -0.059, "structure_is_from": "Alexandria"}, {"formula": "Ta2W3Mo4", "space_group": "P-3m1", "share_of_atoms": 0.26, "formation_energy_eV_per_atom": -0.131, "structure_is_from": "Alexandria"}, {"formula": "TaMo4", "space_group": "I4/mmm", "share_of_atoms": 0.048, "formation_energy_eV_per_atom": -0.115, "structure_is_from": "Alexandria"}], "energy_above_that_mixture_meV_per_atom": 1}, "notes_on_the_results": {"notes": ["The relaxed crystal is itself among the listed phases, one from Alexandria.", "No lower state came from starting with parallel or opposed spins."]}, "run_times": {"relaxation_and_ground_state": ["The learned potential PET-MAD, first guess at the structure, which DFT may not use (8 atoms): 13 s on 4 vCPUs (Intel Xeon).", "r²SCAN single point, 11 runs (8 atoms): from 9 s (252 k-points, light settings) to 24 s (252 k-points, spin-polarised, light settings) on 4 vCPUs (AMD EPYC), summing to 3.0 min.", "r²SCAN single point, 2 runs (16 atoms, 120 k-points, spin-polarised, light settings): 11 to 13 s each on 16 vCPUs (AMD EPYC).", "r²SCAN relaxation, 2 runs (8 atoms): 7 s (288 k-points, 5 steps) and 9 s (704 k-points, 4 steps) on 16 vCPUs (AMD EPYC).", "r²SCAN single point with band energies (8 atoms, 324 k-points, bands at 296 k-points): 11 s on 16 vCPUs (AMD EPYC).", "r²SCAN single point with density of states (8 atoms, 180 k-points, 1,440-point k-mesh for the density of states): 11 s on 16 vCPUs (AMD EPYC).", "r²SCAN+SOC single point with density of states (8 atoms, 180 k-points, 1,440-point k-mesh for the density of states): 31 s on 16 vCPUs (AMD EPYC).", "Together these used 38 vCPU-minutes."]}}